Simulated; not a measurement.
{"formula": "K4CoO4", "space_group": "P4_2/nmc", "property": "effective masses", "method": {"name": "r²SCAN+U without spin–orbit coupling or phonons, as the bare bands' conductivity masses, averaged over each edge's carriers at 300 K", "program": "The DFT code and BoltzTraP2 26.3.1"}, "notes": ["A carrier's mass is the harmonic mean over directions.", "The distance to the next band is the least at one k-point, among the states within 0.1 eV of the edge.", "The moments are held in their order, which a real crystal may have lost at 300 K. Another order, even of nearly the same energy, can halve or double a heavy mass.", "Values are capped at 50 mₑ. A heavier mass is only rough, and the interpolation's noise can make it far too light.", "These masses can depend strongly on the U, and with the same U two codes differed by a quarter in one of our tests. Real carriers in such a crystal may hop as small polarons, which are left out.", "The remaining notes are on the crystal's structure and ground state.", "In our tests on oxides, the gap in r²SCAN with a U missed measured ones by 0.5 eV on average, and was about as often too wide as too narrow.", "r²SCAN+U can choose the wrong magnetic order, or give one to a crystal that really has none."], "caution": "Some of these results are doubtful; see the notes after them.", "values": {"electron_mass_mₑ": "over 50", "electron_masses_by_direction_mₑ": {"in the ab plane": 47, "along c": "over 50"}, "electron_density_of_states_mass_mₑ": 26, "effective_density_of_conduction_states_at_300_K_per_cm3": 3.3e+21, "conduction_bottom_at": "A", "distance_to_the_next_conduction_band_of_its_spin_eV": 0.0, "hole_mass_mₑ": 28, "hole_masses_by_direction_mₑ": {"in the ab plane": 26, "along c": 35}, "hole_density_of_states_mass_mₑ": 23, "effective_density_of_valence_states_at_300_K_per_cm3": 2.8e+21, "valence_top_at": "Z", "distance_to_the_next_valence_band_of_its_spin_eV": 0.0}, "structure": {"origin_choice": 2, "cell": {"a": 7.332, "c": 5.906}, "sites": [["K", "8g", 0.25, 0.0316, 0.6211], ["Co", "2a", 0.75, 0.25, 0.75], ["O", "8g", 0.25, 0.5491, 0.0715]], "relaxed_in": "r²SCAN+U (U = 2.3 eV on Co)", "starting_structure": "a calculated one from the Alexandria database"}, "ground_state": {"method": "r²SCAN+U", "program": "dft", "energy_above_hull_meV_per_atom": 20, "magnetic_order": "antiferromagnetic"}, "notes_on_the_results": {"notes": ["Electrons, whose edge lies at A: 47.0 mₑ in the ab plane and 290 along c, with a harmonic mean of 65. Their density-of-states mass, with all bands and valleys, is 25.6 mₑ. At the edge's own wavevector, the next band of its spin lies 0.05 eV higher. Among the states within 0.1 eV of the edge, that vertical distance falls to zero.", "Two bands of one spin meet at the valence top, to within 5 meV.", "The remaining notes are on the crystal's structure and ground state.", "The crystal lies 20 meV per atom above another structure of this formula, one built by analogy with a form of K₄CrO₄, in space group P-1."], "on_the_method": {"known_error": "We have no test on magnets or on bands as narrow as its electrons' and holes', whose masses depend strongly on the functional and the U, and whose real carriers often hop as small polarons."}}, "run_times": {"this_property": ["r²SCAN+U single point with band energies, 5 runs (18 atoms, 175 k-points, spin-polarised): from 15 s (bands at 27 k-points) to 79 s (bands at 320 k-points) on 16 vCPUs, summing to 4.5 min.", "BoltzTraP2, band interpolation and Boltzmann transport (18 atoms, 18 bands, 113 irreducible k-points): 6 s on 4 vCPUs (AMD EPYC).", "Together these used 73 vCPU-minutes."]}}